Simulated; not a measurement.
{"formula": "Hg7O3Cl2", "space_group": "Pbcm", "property": "spin–orbit splittings at the band edges", "method": {"name": "r²SCAN with spin–orbit coupling", "program": "dft", "known_error": "In our tests on 11 semiconductors with no atom heavier than tellurium, r²SCAN's split-off energies were typically 5% under the measured ones (in Carrier and Wei, arXiv:cond-mat/0403409), while its gaps are usually too narrow, and its spin splittings have had only one test against measurement (Sakano et al., arXiv:1205.3005)."}, "notes": ["The bands, and so the gap, were made self-consistent with spin–orbit coupling, with no atom moved.", "The crystal has an inversion, which with time reversal keeps every level twofold, so no band's spins are split.", "The remaining notes are on the crystal's structure and ground state.", "The gap in r²SCAN is typically 20 to 30% too narrow, by our tests."], "structure": {"cell": {"a": 6.508, "b": 11.896, "c": 14.097}, "sites": [["Hg", "4a", 0, 0, 0], ["Hg", "4d", 0.1358, 0.0412, 0.25], ["Hg", "4d", 0.1521, 0.2572, 0.25], ["Hg", "8e", 0.324, 0.7091, 0.6304], ["Hg", "8e", 0.4696, 0.1163, 0.0809], ["O", "4d", 0.1453, 0.8661, 0.25], ["O", "8e", 0.2841, 0.5285, 0.5541], ["Cl", "4c", 0.0754, 0.25, 0], ["Cl", "4d", 0.3302, 0.4464, 0.25]], "relaxed_in": "r²SCAN", "starting_structure": "a measured one from the Crystallography Open Database"}, "values": {"r²SCAN_gap_without_the_coupling_eV": 1.25, "r²SCAN_gap_with_the_coupling_eV": 1.26, "valence_top_at": "Γ", "conduction_bottom_at": "Γ", "valence_spin_splitting_meV": 0, "valence_spin_splitting_coefficient_α_eV_Å": 0, "conduction_spin_splitting_meV": 0, "conduction_spin_splitting_coefficient_α_eV_Å": 0}, "ground_state": {"method": "r²SCAN", "program": "dft", "energy_above_hull_meV_per_atom": 0, "magnetic_order": "none"}, "notes_on_the_results": {"notes": ["Without the coupling, neither edge is a threefold level that lies clear of the other bands, so no split-off energy is given."]}, "run_times": {"this_property": ["r²SCAN+SOC single point with band energies (48 atoms, 8 k-points, with a search for the band edges over many further k-points): 1.7 min on 16 vCPUs (Intel Xeon)."]}}